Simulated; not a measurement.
{"formula": "Pd8Zn2As", "space_group": "Immm", "property": "plasma frequency and Fermi velocity", "method": {"name": "r²SCAN", "program": "The DFT code and BoltzTraP2 26.3.1", "known_error": "In our tests on 28 metals, its plasma frequencies missed the measured ones by 13% in the median and were mostly too high, most of all in the magnets Fe and FeSn, at 1.7 and 2.6 times the measured."}, "notes": ["BoltzTraP2 interpolated the bands from 598 irreducible k-points. The sums over the Fermi surface are at 300 K, without spin–orbit coupling. The plasma frequency is Drude's, unscreened. All electrons are taken to have one mean free path λ, which isn't calculated. Correlations that make electrons heavier are left out."], "structure": {"cell": {"a": 4.407, "b": 5.676, "c": 13.282}, "sites": [["Pd", "4g", 0, 0.258, 0], ["Pd", "4i", 0, 0, 0.1822], ["Pd", "8l", 0, 0.239, 0.3576], ["Zn", "4j", 0.5, 0, 0.3155], ["As", "2b", 0, 0.5, 0.5]], "relaxed_in": "r²SCAN", "starting_structure": "a calculated one from the Alexandria database"}, "values": {"plasma_frequency_eV": 4.29, "rms_fermi_velocity_1e5_m_per_s": 5.74, "resistivity_times_mean_free_path_1e-16_ohm_m2": 16.2, "lowest_plasma_frequency_eV": 4.0, "highest_plasma_frequency_eV": 4.79, "resistivity_times_mean_free_path_along_best_axis_1e-16_ohm_m2": 14.0, "resistivity_times_mean_free_path_along_worst_axis_1e-16_ohm_m2": 19.2}, "ground_state": {"method": "r²SCAN", "program": "dft", "energy_above_hull_meV_per_atom": 48, "magnetic_order": "none"}, "notes_on_the_results": {"notes": ["The plasma frequency is 4.79 eV along c, 4.05 along a and 4.00 along b, with a root mean square of 4.29. On their own k-mesh, these sums have 0.32 states per eV and atom at the Fermi level.", "The resistivity times λ is 14.0 × 10⁻¹⁶ Ω m² along c, 16.1 along a and 19.2 along b, with a harmonic mean of 16.2."]}, "run_times": {"this_property": ["r²SCAN single point with band energies, 5 runs (11 atoms, 320 k-points): from 16 s to 38 s (both of those: bands at 320 k-points) on 16 vCPUs, summing to 2.1 min.", "BoltzTraP2, band interpolation and Boltzmann transport, 3 runs (11 atoms, 7 bands): from 5 s (93 irreducible k-points) to 6 s (598 irreducible k-points) on 4 vCPUs (AMD EPYC), summing to 16 s.", "Together these used 34 vCPU-minutes."]}}